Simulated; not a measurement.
{"formula": "HfVCAs", "space_group": "P-3m1", "property": "optical response and colour of a metal", "method": {"name": "r²SCAN", "program": "dft", "known_error": "In our tests on 21 metals, its reflectance near 633 nm missed the measured one by 4 percentage points in the median, but by 19 to 28 in copper, TiN and AuAl₂, and in an earlier test by 38 in VN."}, "notes": ["The spectrum is that of independent particles, without local fields or spin–orbit coupling. The free electrons' damping isn't calculated, but taken as 0.1 eV. The transitions between bands are smeared by 0.1 eV, and their lifetimes, which would smooth peaks and dips, are left out.", "A reflectance is a flat surface's at normal incidence, and the colour is that of its mirror reflection in daylight. They and ε are means over polarisations. The film is free-standing and has that mean ε, and the sunlight is AM1.5G. The sphere is far smaller than the wavelength, and a value for a range is a mean over photon energy. The dip is the lowest clear local minimum from 390 to 750 nm, and its place is only rough.", "The lowest plasmon is taken as the first energy at which ε₁ rises through zero with an ε₂ under 2, or under 5 if that zero is sharp. The strongest peak of energy loss can lie far higher. Over 8 eV ε₁ often grazes zero, so the plasmon can be many eV wide, and another zero could have counted. Its energy hasn't been tested against measurement."], "values": {"unscreened_plasma_energy_of_free_electrons_eV": 3.21, "polarisation_of_plasmon_and_onset": "none, as they are those of the mean ε", "lowest_plasmon_eV": 21.27, "interband_onset_eV": null, "reflectance_percent": {"450 nm": 43, "550 nm": 49, "633 nm": 53, "650 nm": 54}, "permittivity_at_633_nm": {"ε1": -0.31, "ε2": 19}, "dip_in_reflectance": {"wavelength_nm": 410, "reflectance_percent": 39}, "interband_ε2": {"0.5 eV": 51, "0.75 eV": 54, "1 eV": 41, "1.25 eV": 32, "1.5 eV": 28, "2 eV": 19, "3 eV": 11, "5 eV": 8.9}, "plasmonic_quality_−ε1/ε2_at_633_nm": 0.02, "colour_CIELAB": {"L*": 76, "a*": 1, "b*": 7, "C*": 7}, "sunlight_absorbed_by_an_opaque_piece_percent": 45, "daylight_through_a_10_nm_film_percent": 27, "width_of_hyperbolic_range_eV": 0.0, "absorption_of_a_small_sphere_in_water_um2_per_um3": {"400 to 700 nm": 15, "700 to 1350 nm": 4.9}, "mean_interband_ε2_from_800_to_2500_nm": 41}, "structure": {"cell": {"a": 3.267, "c": 11.855}, "sites": [["Hf", "2d", "1/3", "2/3", 0.1065], ["V", "2d", "1/3", "2/3", 0.4164], ["C", "1a", 0, 0, 0], ["C", "1b", 0, 0, 0.5], ["As", "2d", "1/3", "2/3", 0.726]], "relaxed_in": "r²SCAN", "starting_structure": "a calculated one from the Open Quantum Materials Database"}, "ground_state": {"method": "r²SCAN", "program": "dft", "energy_above_hull_meV_per_atom": 53, "magnetic_order": "none"}, "notes_on_the_results": {"notes": ["The mean ε₁ first rises through zero at 0.41 eV, but with an ε₂ of 62 that is too damped to count as a plasmon. The lowest zero that is sharp, or has little loss, is the plasmon at 21.27 eV.", "Up to 8 eV, the mean ε₂ of the transitions between bands has local peaks of 58 at 0.6 eV and 17 at 4.1 eV. It is already over 1 at 0.3 eV, the lowest energy that is looked at, so no onset is given. A clear window, in which it stays under 1 just above the plasmon, is looked for only where the plasmon lies under 5 eV.", "At 633 nm, depending on the polarisation, it reflects 51% across c and 57% along c, a contrast of 6 points.", "The absorption of a small sphere of it in water has no strong, clear peak between 0.5 and 5 eV, but rises to 58 μm² per μm³ by 5 eV. The sphere's plasmon needs ε₁ near −3.5 and a small ε₂.", "From 5.11 eV to 5.95 eV, ε₁ is negative for one polarisation and positive for another, and that is the widest of several such stretches. But to count as hyperbolic it has to be larger in size than ε₂ in both, and no such range is 0.05 eV wide. Within that stretch it comes nearest at 5.60 eV, where ε is −2.3 + 6.7i across c and 2.0 + 9.0i along c."]}, "run_times": {"this_property": ["r²SCAN single point with independent-particle optics (8 atoms, 676 k-points, 114 bands, k·p interpolation between the k-points): 65 s on 4 vCPUs (AMD EPYC)."]}}